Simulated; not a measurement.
{"formula": "Ni(NO3)2·2H2O", "space_group": "P2_1/c", "property": "electronic permittivity and Born charges", "method": {"name": "HSE06 perturbation theory, with the ions held, on the structure from r²SCAN+U+rVV10 (U = 2.4 eV on Ni), in its magnetic order", "program": "dft", "known_error": "In our tests of HSE06 on 15 magnetic insulators, beside four in which it gave no value or didn't finish, the electronic permittivity was typically 6% from the measured one, and no crystal's mean error was much over 10%, except in two compounds of Eu, whose values were 20 and 51% too high, but no tested crystal was molecular or hydrogen-bonded or was made of layers or chains."}, "notes": ["The indices and the reflectance, at normal incidence, hold well below the gap and above the vibrations, and the polarisability is by Clausius and Mossotti's relation. A single permittivity is a mean over directions, and the single index and the reflectance follow from the mean electronic permittivity. The principal indices are listed lowest first, and the birefringence is their spread.", "Tensors have x along a and y in the plane of a and b, and a Born tensor is that of the atom at its site's listed position, with a row for each direction of the field. An element's sites are numbered in the structure's order.", "The structure's stability wasn't tested in HSE06.", "The remaining notes are on the crystal's structure and ground state.", "In our tests on oxides of divalent Mn or Ni, the gap in r²SCAN with a U was mostly too narrow, by up to 1.8 eV.", "r²SCAN+U+rVV10 can choose the wrong magnetic order, or give one to a crystal that really has none."], "caution": "The crystal's structure or ground state is in some doubt; see the notes after the results.", "structure": {"cell": {"a": 5.606, "b": 5.816, "c": 8.325, "beta": 90.64}, "sites": [["Ni", "2a", 0, 0, 0], ["N", "4e", 0.2499, 0.1533, 0.2984], ["H", "4e", 0.2178, 0.6678, 0.1127], ["H", "4e", 0.4114, 0.7154, 0.512], ["O", "4e", 0.0468, 0.1182, 0.235], ["O", "4e", 0.2429, 0.7571, 0.51], ["O", "4e", 0.2593, 0.2284, 0.9272], ["O", "4e", 0.4323, 0.0774, 0.2406]], "relaxed_in": "r²SCAN+U+rVV10 (U = 2.4 eV on Ni)", "starting_structure": "a calculated one from the Materials Project"}, "values": {"electronic_permittivity": 2.58, "refractive_index": 1.6, "principal_refractive_indices": [1.519, 1.616, 1.676], "birefringence": 0.157, "reflectance_below_the_gap": 0.054, "electronic_polarisability_Å3_per_formula_unit": 11.2, "electronic_permittivity_tensor": [[2.8, 0, 0.04], [0, 2.31, 0], [0.04, 0, 2.62]], "born_charges_e": [{"site": "Ni", "mean": 2.11, "tensor": [[1.88, 0.14, 0.27], [0.19, 2.15, 0.11], [-0.17, -0.26, 2.31]]}, {"site": "N", "mean": 2.11, "tensor": [[2.97, -0.24, 0.05], [0.06, 1.15, 1.19], [0.47, 1.13, 2.22]]}, {"site": "H1", "mean": 0.52, "tensor": [[0.64, 0.04, -0.16], [0.09, 0.42, -0.05], [-0.16, 0, 0.51]]}, {"site": "H2", "mean": 0.6, "tensor": [[0.94, -0.05, 0.01], [0.1, 0.37, -0.08], [0.18, 0, 0.49]]}, {"site": "O1", "mean": -1.14, "tensor": [[-1.72, -0.21, -0.57], [-0.27, -0.52, -0.42], [-0.6, -0.33, -1.19]]}, {"site": "O2", "mean": -0.96, "tensor": [[-1.18, -0.12, 0.09], [-0.19, -0.91, 0.05], [-0.01, -0.02, -0.78]]}, {"site": "O3", "mean": -1.2, "tensor": [[-0.98, -0.17, 0.03], [-0.07, -1.02, 0.83], [-0.06, 0.88, -1.62]]}, {"site": "O4", "mean": -0.99, "tensor": [[-1.6, 0.38, 0.42], [0.32, -0.57, -0.37], [0.26, -0.31, -0.8]]}]}, "ground_state": {"method": "r²SCAN+U+rVV10", "program": "dft", "energy_above_hull_meV_per_atom": 0, "magnetic_order": "ferromagnetic", "kind_of_order_is_decided_in_this_method": false}, "notes_on_the_results": {"notes": ["Light that passes straight through the layers has indices of 1.519 and 1.619, which differ by 0.100.", "The remaining notes are on the crystal's structure and ground state.", "The magnetic order is undecided, since the lowest states are too close to rank with confidence.", "The gap depends on the order: in r²SCAN+U+rVV10 and on the same k-points, another state, with opposed spins and no net moment, has a gap that is 0.10 eV wider."]}, "run_times": {"this_property": ["HSE06 single point (30 atoms, 12 k-points, spin-polarised): 24 s on 16 vCPUs (AMD EPYC).", "HSE06 DFPT permittivity and Born charges with their ground state (30 atoms, 12 k-points, further k-points of its own for the field's response, spin-polarised): 4.8 min on 16 vCPUs (AMD EPYC).", "Together these used 83 vCPU-minutes."]}}